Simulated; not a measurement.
{"material": "amorphous Mg₀.₆Al₀.₄O₀.₇₃N₀.₃₁ on GaN", "family": "amorphous insulators on GaN and silicon carbide", "design": {"channel": "GaN", "host": "Mg", "guest": "Al", "share": 0.4, "nitrogen": 0.3}, "what": "one periodic stack of amorphous Mg₀.₆Al₀.₄O₀.₇₃N₀.₃₁ and GaN(0001), with two interfaces", "formula": "Al28Ga120Mg42H18N144O57", "method": "Quenched from the melt with the learned potential PET-MAD, and partly relaxed in r²SCAN with the channel's inner planes held. The barriers use this stack's line-up, HSE06 edges for the channel, and dielectric-dependent PBE0 edges for the vibrating glass. The channel is two mirrored halves, whose backs are capped with hydrogen and face each other across a gap.", "check_against_measurements": {"summary": "Barriers for holes were compared with 18 photoemission values from three groups, mostly of simple oxides on GaN. A change of insulator within one group's values was 0.63 eV off, against 1.03 eV for predicting no change, but among the metal oxides alone it was hardly better than predicting no change. Barriers for electrons failed the same check (1.6 eV off, no better than no change), and oxynitrides, the interface's own dipole and the other properties are unchecked.", "properties": {"barrier for holes": {"bar": "missed, with an error in a change of 0.63 eV, where 0.5 was allowed and predicting no change gives 1.03", "least_change_taken_as_resolved": "0.65 eV"}}, "failed": {"barrier for electrons": "an error in a change of 1.63 eV, against a bar of 0.50 and 1.60 for predicting no change"}}, "known_limit": "Against 12 measured cases on GaN and SiC, ten of this method's conduction edges were within about 0.8 eV, as often high as low. MgO's was about 3 eV too low, and that of an oxide of Al and Ti 1.5 eV too high. So a change in the barrier for electrons between insulators was no better than predicting none.", "caveats": ["By our own rule, a cell is partly crystallised if its cations' strongest Bragg peak is over half a perfect crystal's. Glassy ones have 0.15 to 0.4 of it, and some lie between.", "The hybrid's gaps of these glasses can miss those of real films by about 2 eV either way. Silica's is 9.9 eV against a measured 8.9 (Afanas'ev and Stesmans, 2000), and MgO's barriers on GaN are 2.3 eV for holes and 0.1 for electrons, against a measured 1.2 and 2.8 (Supardan and colleagues, 2019)."], "why_null": "On GaN, this method put the conduction edge about 3 eV too low for MgO, and 1.5 eV too high for an oxide of Al and Ti, so it gives no barrier for electrons for insulators like those.", "against_photoemission": "This very pair wasn't compared. In the check's MgO on GaN, the insulator's conduction edge over the channel's valence edge is 2.91 eV below one group's measured value, and the barrier for holes is 1.12 eV above one group's measured value. Nitrogen moves the valence edge, and this design may miss by another amount.", "quench_ps": 13.8, "partly_crystallised": false, "strongest_bragg_peak_of_the_cations": 0.299, "barriers_ev": {"electrons": null, "holes": -0.439}, "r2scan_gap_at_one_k_point_ev": 0.358, "largest_force_left_ev_angstrom": 0.038, "structure_from_learned_potential": {"lattice_angstrom": [[9.567, 5.524, 0.0], [-9.567, 5.524, 0.0], [0.0, 0.0, 47.85]], "sites_fractional": [["Ga", 0.0059, 0.5029, 0.584], ["Ga", 0.1649, 0.8347, 0.5848], ["Ga", 0.0034, 0.0057, 0.5867], ["Ga", 0.1687, 0.3325, 0.5862], ["Ga", 0.3378, 0.672, 0.5881], ["Ga", 0.3326, 0.1691, 0.5856], ["Ga", 0.5011, 0.5045, 0.5889], ["Ga", 0.6664, 0.8376, 0.5886], ["Ga", 0.5012, 0.0017, 0.5858], ["Ga", 0.6661, 0.3359, 0.5838], ["Ga", 0.8319, 0.6738, 0.5849], ["Ga", 0.8348, 0.1725, 0.5872], ["N", 0.1706, 0.6701, 0.5728], ["N", 0.3334, 0.0012, 0.5734], ["N", 0.1675, 0.1678, 0.5715], ["N", 0.3348, 0.5041, 0.5737], ["N", 0.5011, 0.8354, 0.5728], ["N", 0.4999, 0.3376, 0.5727], ["N", 0.6657, 0.6707, 0.5731], ["N", 0.8338, 0.0051, 0.5742], ["N", 0.6687, 0.1695, 0.5728], ["N", 0.8377, 0.5065, 0.5739], ["N", 0.9995, 0.8364, 0.5723], ["N", 0.0003, 0.3347, 0.5728], ["Ga", 0.1684, 0.6674, 0.5318], ["Ga", 0.3337, 0.0006, 0.532], ["Ga", 0.1665, 0.1667, 0.5315], ["Ga", 0.3339, 0.5008, 0.5328], ["Ga", 0.5002, 0.8328, 0.5323], ["Ga", 0.4991, 0.3344, 0.532], ["Ga", 0.6654, 0.667, 0.5323], ["Ga", 0.833, 0.0002, 0.5328], ["Ga", 0.6673, 0.1664, 0.5318], ["Ga", 0.8341, 0.5013, 0.5318], ["Ga", 0.9999, 0.8342, 0.5316], ["Ga", 0.0001, 0.3325, 0.5318], ["N", 0.0, 0.5, 0.5187], ["N", 0.1667, 0.8333, 0.5187], ["N", 0.0, 0.0, 0.5187], ["N", 0.1667, 0.3333, 0.5187], ["N", 0.3333, 0.6667, 0.5187], ["N", 0.3333, 0.1667, 0.5187], ["N", 0.5, 0.5, 0.5187], ["N", 0.6667, 0.8333, 0.5187], ["N", 0.5, 0.0, 0.5187], ["N", 0.6667, 0.3333, 0.5187], ["N", 0.8333, 0.6667, 0.5187], ["N", 0.8333, 0.1667, 0.5187], ["Ga", 0.0, 0.5, 0.4778], ["Ga", 0.1667, 0.8333, 0.4778], ["Ga", 0.0, 0.0, 0.4778], ["Ga", 0.1667, 0.3333, 0.4778], ["Ga", 0.3333, 0.6667, 0.4778], ["Ga", 0.3333, 0.1667, 0.4778], ["Ga", 0.5, 0.5, 0.4778], ["Ga", 0.6667, 0.8333, 0.4778], ["Ga", 0.5, 0.0, 0.4778], ["Ga", 0.6667, 0.3333, 0.4778], ["Ga", 0.8333, 0.6667, 0.4778], ["Ga", 0.8333, 0.1667, 0.4778], ["N", 0.1667, 0.6667, 0.4644], ["N", 0.3333, 1.0, 0.4644], ["N", 0.1667, 0.1667, 0.4644], ["N", 0.3333, 0.5, 0.4644], ["N", 0.5, 0.8333, 0.4644], ["N", 0.5, 0.3333, 0.4644], ["N", 0.6667, 0.6667, 0.4644], ["N", 0.8333, 1.0, 0.4644], ["N", 0.6667, 0.1667, 0.4644], ["N", 0.8333, 0.5, 0.4644], ["N", 0.0, 0.8333, 0.4644], ["N", 1.0, 0.3333, 0.4644], ["Ga", 0.1667, 0.6667, 0.4235], ["Ga", 0.3333, 1.0, 0.4235], ["Ga", 0.1667, 0.1667, 0.4235], ["Ga", 0.3333, 0.5, 0.4235], ["Ga", 0.5, 0.8333, 0.4235], ["Ga", 0.5, 0.3333, 0.4235], ["Ga", 0.6667, 0.6667, 0.4235], ["Ga", 0.8333, 1.0, 0.4235], ["Ga", 0.6667, 0.1667, 0.4235], ["Ga", 0.8333, 0.5, 0.4235], ["Ga", 0.0, 0.8333, 0.4235], ["Ga", 1.0, 0.3333, 0.4235], ["N", 0.0, 0.5, 0.4102], ["N", 0.1667, 0.8333, 0.4102], ["N", 0.0, 0.0, 0.4102], ["N", 0.1667, 0.3333, 0.4102], ["N", 0.3333, 0.6667, 0.4102], ["N", 0.3333, 0.1667, 0.4102], ["N", 0.5, 0.5, 0.4102], ["N", 0.6667, 0.8333, 0.4102], ["N", 0.5, 0.0, 0.4102], ["N", 0.6667, 0.3333, 0.4102], ["N", 0.8333, 0.6667, 0.4102], ["N", 0.8333, 0.1667, 0.4102], ["Ga", 0.0, 0.5, 0.3693], ["Ga", 0.1667, 0.8333, 0.3693], ["Ga", 0.0, 0.0, 0.3693], ["Ga", 0.1667, 0.3333, 0.3693], ["Ga", 0.3333, 0.6667, 0.3693], ["Ga", 0.3333, 0.1667, 0.3693], ["Ga", 0.5, 0.5, 0.3693], ["Ga", 0.6667, 0.8333, 0.3693], ["Ga", 0.5, 0.0, 0.3693], ["Ga", 0.6667, 0.3333, 0.3693], ["Ga", 0.8333, 0.6667, 0.3693], ["Ga", 0.8333, 0.1667, 0.3693], ["N", 0.1667, 0.6667, 0.3559], ["N", 0.3333, 1.0, 0.3559], ["N", 0.1667, 0.1667, 0.3559], ["N", 0.3333, 0.5, 0.3559], ["N", 0.5, 0.8333, 0.3559], ["N", 0.5, 0.3333, 0.3559], ["N", 0.6667, 0.6667, 0.3559], ["N", 0.8333, 1.0, 0.3559], ["N", 0.6667, 0.1667, 0.3559], ["N", 0.8333, 0.5, 0.3559], ["N", 0.0, 0.8333, 0.3559], ["N", 1.0, 0.3333, 0.3559], ["H", 0.3333, 1.0, 0.3346], ["H", 0.1667, 0.1667, 0.3346], ["H", 0.3333, 0.5, 0.3346], ["H", 0.5, 0.8333, 0.3346], ["H", 0.6667, 0.6667, 0.3346], ["H", 0.6667, 0.1667, 0.3346], ["H", 0.8333, 0.5, 0.3346], ["H", 0.0, 0.8333, 0.3346], ["H", 1.0, 0.3333, 0.3346], ["Ga", 0.9969, 0.5031, 0.9971], ["Ga", 0.1707, 0.8358, 0.9991], ["Ga", 0.9979, 0.9997, 0.0011], ["Ga", 0.165, 0.3332, 0.0029], ["Ga", 0.3301, 0.6674, 0.9988], ["Ga", 0.335, 0.1681, 0.9991], ["Ga", 0.4943, 0.4953, 0.0028], ["Ga", 0.6647, 0.8366, 0.0032], ["Ga", 0.4993, 0.0031, 0.0014], ["Ga", 0.6654, 0.3367, 0.9984], ["Ga", 0.8326, 0.6653, 0.0002], ["Ga", 0.8333, 0.1691, 0.0034], ["N", 0.164, 0.6664, 0.013], ["N", 0.3324, 0.0025, 0.0141], ["N", 0.1653, 0.1657, 0.0131], ["N", 0.3306, 0.5011, 0.014], ["N", 0.4964, 0.8333, 0.0139], ["N", 0.498, 0.3325, 0.0144], ["N", 0.6631, 0.6659, 0.013], ["N", 0.8336, 0.0008, 0.0147], ["N", 0.6668, 0.1705, 0.0133], ["N", 0.8328, 0.5003, 0.013], ["N", 0.0007, 0.8346, 0.013], ["N", 0.0004, 0.3382, 0.0138], ["Ga", 0.1659, 0.6663, 0.0537], ["Ga", 0.3326, 0.0, 0.0544], ["Ga", 0.1673, 0.1662, 0.0545], ["Ga", 0.3333, 0.5011, 0.0549], ["Ga", 0.4985, 0.8329, 0.0547], ["Ga", 0.4999, 0.3324, 0.0546], ["Ga", 0.6668, 0.6662, 0.0546], ["Ga", 0.834, 0.0002, 0.0554], ["Ga", 0.666, 0.1676, 0.0544], ["Ga", 0.8337, 0.4995, 0.0538], ["Ga", 0.0008, 0.8332, 0.0541], ["Ga", 0.0004, 0.3355, 0.0547], ["N", 0.0, 0.5, 0.0677], ["N", 0.1667, 0.8333, 0.0677], ["N", 0.0, 0.0, 0.0677], ["N", 0.1667, 0.3333, 0.0677], ["N", 0.3333, 0.6667, 0.0677], ["N", 0.3333, 0.1667, 0.0677], ["N", 0.5, 0.5, 0.0677], ["N", 0.6667, 0.8333, 0.0677], ["N", 0.5, 0.0, 0.0677], ["N", 0.6667, 0.3333, 0.0677], ["N", 0.8333, 0.6667, 0.0677], ["N", 0.8333, 0.1667, 0.0677], ["Ga", 0.0, 0.5, 0.1086], ["Ga", 0.1667, 0.8333, 0.1086], ["Ga", 0.0, 0.0, 0.1086], ["Ga", 0.1667, 0.3333, 0.1086], ["Ga", 0.3333, 0.6667, 0.1086], ["Ga", 0.3333, 0.1667, 0.1086], ["Ga", 0.5, 0.5, 0.1086], ["Ga", 0.6667, 0.8333, 0.1086], ["Ga", 0.5, 0.0, 0.1086], ["Ga", 0.6667, 0.3333, 0.1086], ["Ga", 0.8333, 0.6667, 0.1086], ["Ga", 0.8333, 0.1667, 0.1086], ["N", 0.1667, 0.6667, 0.1219], ["N", 0.3333, 1.0, 0.1219], ["N", 0.1667, 0.1667, 0.1219], ["N", 0.3333, 0.5, 0.1219], ["N", 0.5, 0.8333, 0.1219], ["N", 0.5, 0.3333, 0.1219], ["N", 0.6667, 0.6667, 0.1219], ["N", 0.8333, 1.0, 0.1219], ["N", 0.6667, 0.1667, 0.1219], ["N", 0.8333, 0.5, 0.1219], ["N", 0.0, 0.8333, 0.1219], ["N", 1.0, 0.3333, 0.1219], ["Ga", 0.1667, 0.6667, 0.1628], ["Ga", 0.3333, 1.0, 0.1628], ["Ga", 0.1667, 0.1667, 0.1628], ["Ga", 0.3333, 0.5, 0.1628], ["Ga", 0.5, 0.8333, 0.1628], ["Ga", 0.5, 0.3333, 0.1628], ["Ga", 0.6667, 0.6667, 0.1628], ["Ga", 0.8333, 1.0, 0.1628], ["Ga", 0.6667, 0.1667, 0.1628], ["Ga", 0.8333, 0.5, 0.1628], ["Ga", 0.0, 0.8333, 0.1628], ["Ga", 1.0, 0.3333, 0.1628], ["N", 0.0, 0.5, 0.1762], ["N", 0.1667, 0.8333, 0.1762], ["N", 0.0, 0.0, 0.1762], ["N", 0.1667, 0.3333, 0.1762], ["N", 0.3333, 0.6667, 0.1762], ["N", 0.3333, 0.1667, 0.1762], ["N", 0.5, 0.5, 0.1762], ["N", 0.6667, 0.8333, 0.1762], ["N", 0.5, 0.0, 0.1762], ["N", 0.6667, 0.3333, 0.1762], ["N", 0.8333, 0.6667, 0.1762], ["N", 0.8333, 0.1667, 0.1762], ["Ga", 0.0, 0.5, 0.2171], ["Ga", 0.1667, 0.8333, 0.2171], ["Ga", 0.0, 0.0, 0.2171], ["Ga", 0.1667, 0.3333, 0.2171], ["Ga", 0.3333, 0.6667, 0.2171], ["Ga", 0.3333, 0.1667, 0.2171], ["Ga", 0.5, 0.5, 0.2171], ["Ga", 0.6667, 0.8333, 0.2171], ["Ga", 0.5, 0.0, 0.2171], ["Ga", 0.6667, 0.3333, 0.2171], ["Ga", 0.8333, 0.6667, 0.2171], ["Ga", 0.8333, 0.1667, 0.2171], ["N", 0.1667, 0.6667, 0.2305], ["N", 0.3333, 1.0, 0.2305], ["N", 0.1667, 0.1667, 0.2305], ["N", 0.3333, 0.5, 0.2305], ["N", 0.5, 0.8333, 0.2305], ["N", 0.5, 0.3333, 0.2305], ["N", 0.6667, 0.6667, 0.2305], ["N", 0.8333, 1.0, 0.2305], ["N", 0.6667, 0.1667, 0.2305], ["N", 0.8333, 0.5, 0.2305], ["N", 0.0, 0.8333, 0.2305], ["N", 1.0, 0.3333, 0.2305], ["H", 0.3333, 1.0, 0.2518], ["H", 0.1667, 0.1667, 0.2518], ["H", 0.3333, 0.5, 0.2518], ["H", 0.5, 0.8333, 0.2518], ["H", 0.6667, 0.6667, 0.2518], ["H", 0.6667, 0.1667, 0.2518], ["H", 0.8333, 0.5, 0.2518], ["H", 0.0, 0.8333, 0.2518], ["H", 1.0, 0.3333, 0.2518], ["O", 0.6651, 0.6804, 0.6782], ["Mg", 0.2912, 0.993, 0.8265], ["O", 0.2919, 0.9074, 0.8646], ["N", 0.1583, 0.318, 0.6253], ["Al", 0.1097, 0.6191, 0.7505], ["Al", 0.4451, 0.9583, 0.8861], ["Al", 0.0116, 0.4919, 0.6879], ["O", 0.1997, 0.5252, 0.7642], ["O", 0.5068, 0.8942, 0.6764], ["O", 0.8683, 0.1687, 0.9651], ["Mg", 0.779, 0.2158, 0.8041], ["Mg", 0.0473, 0.7521, 0.7045], ["O", 0.0667, 0.8732, 0.8237], ["Al", 0.7978, 0.4753, 0.8603], ["O", 0.4531, 0.3499, 0.7831], ["Mg", 0.5974, 0.3021, 0.7952], ["Mg", 0.5199, 0.8081, 0.7448], ["Mg", 0.7787, 0.7752, 0.7516], ["Mg", 0.8748, 0.3129, 0.7372], ["Mg", 0.4995, 0.8441, 0.9461], ["O", 0.841, 0.4382, 0.6726], ["O", 0.47, 0.5384, 0.8661], ["Mg", 0.6871, 0.9999, 0.6975], ["Mg", 0.5335, 0.6036, 0.7093], ["Mg", 0.3219, 0.3247, 0.8858], ["O", 0.8656, 0.0277, 0.6819], ["N", 0.0801, 0.3819, 0.6775], ["Mg", 0.0415, 0.0031, 0.7965], ["N", 0.3291, 0.658, 0.9587], ["O", 0.3811, 0.3996, 0.7151], ["Mg", 0.8743, 0.0471, 0.7503], ["O", 0.83, 0.6824, 0.6266], ["O", 0.1386, 0.2191, 0.8013], ["O", 0.8282, 0.6867, 0.9623], ["O", 0.521, 0.0029, 0.6241], ["Al", 0.6951, 0.3354, 0.6942], ["O", 0.3285, 0.1797, 0.6241], ["Mg", 0.29, 0.1796, 0.7653], ["N", 0.7351, 0.6018, 0.8668], ["O", 0.4859, 0.9949, 0.9631], ["O", 0.1407, 0.67, 0.6751], ["Mg", 0.7669, 0.2003, 0.8971], ["Al", 0.0906, 0.3368, 0.7768], ["Mg", 0.8919, 0.7283, 0.8379], ["Mg", 0.3133, 0.6376, 0.8972], ["N", 0.8534, 0.9206, 0.781], ["Mg", 0.521, 0.5719, 0.7873], ["Al", 0.5505, 0.1975, 0.8455], ["O", 0.3581, 0.507, 0.8129], ["Mg", 0.8447, 0.5641, 0.7423], ["Al", 0.1194, 0.8097, 0.7919], ["O", 0.9058, 0.1497, 0.8549], ["N", 0.9909, 0.3479, 0.8062], ["Mg", 0.9362, 0.4961, 0.81], ["N", 0.0152, 0.0022, 0.626], ["O", 0.1958, 0.1741, 0.6756], ["O", 0.8904, 0.7447, 0.7255], ["Al", 0.5971, 0.5438, 0.8931], ["Al", 0.7119, 0.0202, 0.8488], ["Al", 0.6595, 0.8524, 0.8968], ["O", 0.9675, 0.6004, 0.8458], ["Al", 0.5042, 0.8491, 0.6406], ["Mg", 0.3128, 0.6513, 0.7976], ["O", 0.1237, 0.7946, 0.6238], ["N", 0.6608, 0.8366, 0.6286], ["O", 0.9953, 0.8295, 0.6741], ["N", 0.7187, 0.3512, 0.8307], ["Al", 0.0199, 0.3396, 0.6411], ["N", 0.3412, 0.1701, 0.9592], ["Mg", 0.4931, 0.9527, 0.7942], ["Mg", 0.5852, 0.1648, 0.7401], ["Al", 0.9777, 0.4788, 0.9126], ["O", 0.4839, 0.1113, 0.8117], ["N", 0.3341, 0.6872, 0.6291], ["O", 0.1594, 0.1406, 0.9027], ["O", 0.1663, 0.334, 0.9615], ["N", 0.1807, 0.8396, 0.9589], ["Mg", 0.3654, 0.2288, 0.6967], ["Mg", 0.2702, 0.0602, 0.8836], ["O", 0.5073, 0.3857, 0.9112], ["O", 0.018, 0.5029, 0.6256], ["O", 0.8248, 0.4067, 0.8923], ["N", 0.0116, 0.4947, 0.957], ["Mg", 0.9877, 0.1471, 0.8916], ["Mg", 0.2372, 0.458, 0.7225], ["Mg", 0.5148, 0.3988, 0.7421], ["Mg", 0.6556, 0.6686, 0.9516], ["Mg", 0.6449, 0.176, 0.6428], ["O", 0.4024, 0.1659, 0.7339], ["Mg", 0.3309, 0.3025, 0.821], ["O", 0.6756, 0.8557, 0.9634], ["O", 0.7132, 0.8942, 0.7284], ["Al", 0.6945, 0.8618, 0.8007], ["O", 0.6793, 0.6908, 0.8137], ["Mg", 0.8406, 0.8344, 0.6941], ["O", 0.4922, 0.9694, 0.752], ["O", 0.6718, 0.3412, 0.6224], ["Mg", 0.1684, 0.1623, 0.9432], ["N", 0.3815, 0.2063, 0.8534], ["O", 0.7176, 0.1935, 0.7083], ["N", 0.1946, 0.9858, 0.7766], ["N", 0.6768, 0.8466, 0.8598], ["N", 0.6829, 0.0129, 0.8118], ["Al", 0.3236, 0.4949, 0.9475], ["O", 0.5426, 0.2576, 0.6733], ["O", 0.4756, 0.4867, 0.962], ["Mg", 0.0433, 0.195, 0.6941], ["N", 0.7953, 0.0182, 0.9123], ["O", 0.3035, 0.4667, 0.9122], ["Al", 0.6332, 0.6746, 0.849], ["Mg", 0.3241, 0.4972, 0.6403], ["Al", 0.0006, 0.84, 0.6388], ["O", 0.727, 0.2747, 0.769], ["O", 0.2108, 0.7803, 0.7288], ["O", 0.2769, 0.6355, 0.8566], ["O", 0.8459, 0.1945, 0.629], ["Al", 0.8279, 0.007, 0.9482], ["O", 0.5147, 0.7604, 0.7848], ["Mg", 0.3109, 0.9603, 0.7473], ["O", 0.4816, 0.8331, 0.9045], ["N", 0.5093, 0.5119, 0.6288], ["O", 0.6747, 0.4051, 0.7251], ["Al", 0.0032, 0.3277, 0.9507], ["O", 0.3807, 0.0263, 0.9125], ["O", 0.2798, 0.8108, 0.8024], ["Al", 0.3457, 0.0088, 0.9481], ["O", 0.6028, 0.6005, 0.7496], ["Mg", 0.5022, 0.3318, 0.6389], ["Al", 0.3176, 0.5127, 0.8476], ["Al", 0.1691, 0.6711, 0.9454], ["N", 0.9838, 0.514, 0.7239], ["O", 0.9862, 0.0003, 0.9596], ["O", 0.9756, 0.3107, 0.9143], ["Al", 0.0431, 0.2607, 0.8313], ["N", 0.9979, 0.6368, 0.7777], ["N", 0.6075, 0.0914, 0.8691], ["Mg", 0.3288, 0.7663, 0.6971], ["Mg", 0.845, 0.0115, 0.6413], ["Al", 0.1675, 0.6729, 0.6385], ["O", 0.3928, 0.6593, 0.7175], ["Mg", 0.1507, 0.7058, 0.8645], ["Al", 0.1731, 0.1643, 0.6391], ["N", 0.134, 0.6457, 0.9074], ["O", 0.1922, 0.3356, 0.8543], ["Mg", 0.8369, 0.5069, 0.6362], ["N", 0.0285, 0.2484, 0.7419], ["Mg", 0.0001, 0.8298, 0.9488], ["Al", 0.6573, 0.6753, 0.6418], ["O", 0.628, 0.6916, 0.9134], ["O", 0.6477, 0.3533, 0.9615], ["Al", 0.4985, 0.3339, 0.9461]]}, "structure_after_r2scan": {"lattice_angstrom": [[9.567, 5.524, 0.0], [-9.567, 5.524, 0.0], [0.0, 0.0, 47.85]], "sites_fractional": [["Ga", 0.0056, 0.5005, 0.5842], ["Ga", 0.1646, 0.8316, 0.585], ["Ga", 0.0039, 0.0029, 0.5866], ["Ga", 0.1686, 0.3296, 0.586], ["Ga", 0.3376, 0.6687, 0.5884], ["Ga", 0.3325, 0.1667, 0.5854], ["Ga", 0.4989, 0.5013, 0.5894], ["Ga", 0.666, 0.8346, 0.5885], ["Ga", 0.5014, 0.9992, 0.586], ["Ga", 0.6657, 0.3336, 0.5839], ["Ga", 0.8314, 0.6708, 0.5851], ["Ga", 0.8347, 0.1701, 0.5872], ["N", 0.1704, 0.6676, 0.5727], ["N", 0.3333, 0.9984, 0.5735], ["N", 0.1677, 0.165, 0.5712], ["N", 0.3343, 0.5017, 0.5735], ["N", 0.5008, 0.8332, 0.5728], ["N", 0.4998, 0.3355, 0.5727], ["N", 0.6652, 0.6677, 0.5732], ["N", 0.834, 0.0029, 0.5741], ["N", 0.6685, 0.1673, 0.5727], ["N", 0.8374, 0.5041, 0.5736], ["N", 0.9993, 0.8332, 0.5723], ["N", 1.0, 0.3327, 0.5726], ["Ga", 0.1685, 0.6671, 0.532], ["Ga", 0.3337, 0.0002, 0.5323], ["Ga", 0.1666, 0.1664, 0.5316], ["Ga", 0.3341, 0.5007, 0.5329], ["Ga", 0.5001, 0.8326, 0.5325], ["Ga", 0.4991, 0.3344, 0.5322], ["Ga", 0.6653, 0.6666, 0.5326], ["Ga", 0.833, 0.0001, 0.533], ["Ga", 0.6672, 0.1661, 0.532], ["Ga", 0.8342, 0.5012, 0.532], ["Ga", 0.9998, 0.8338, 0.5318], ["Ga", 1.0, 0.3323, 0.5319], ["N", 0.0, 0.5, 0.5187], ["N", 0.1667, 0.8333, 0.5187], ["N", 0.0, 0.0, 0.5187], ["N", 0.1667, 0.3333, 0.5187], ["N", 0.3333, 0.6667, 0.5187], ["N", 0.3333, 0.1667, 0.5187], ["N", 0.5, 0.5, 0.5187], ["N", 0.6667, 0.8333, 0.5187], ["N", 0.5, 0.0, 0.5187], ["N", 0.6667, 0.3333, 0.5187], ["N", 0.8333, 0.6667, 0.5187], ["N", 0.8333, 0.1667, 0.5187], ["Ga", 0.0, 0.5, 0.4778], ["Ga", 0.1667, 0.8333, 0.4778], ["Ga", 0.0, 0.0, 0.4778], ["Ga", 0.1667, 0.3333, 0.4778], ["Ga", 0.3333, 0.6667, 0.4778], ["Ga", 0.3333, 0.1667, 0.4778], ["Ga", 0.5, 0.5, 0.4778], ["Ga", 0.6667, 0.8333, 0.4778], ["Ga", 0.5, 0.0, 0.4778], ["Ga", 0.6667, 0.3333, 0.4778], ["Ga", 0.8333, 0.6667, 0.4778], ["Ga", 0.8333, 0.1667, 0.4778], ["N", 0.1667, 0.6667, 0.4644], ["N", 0.3333, 1.0, 0.4644], ["N", 0.1667, 0.1667, 0.4644], ["N", 0.3333, 0.5, 0.4644], ["N", 0.5, 0.8333, 0.4644], ["N", 0.5, 0.3333, 0.4644], ["N", 0.6667, 0.6667, 0.4644], ["N", 0.8333, 1.0, 0.4644], ["N", 0.6667, 0.1667, 0.4644], ["N", 0.8333, 0.5, 0.4644], ["N", 0.0, 0.8333, 0.4644], ["N", 1.0, 0.3333, 0.4644], ["Ga", 0.1667, 0.6667, 0.4235], ["Ga", 0.3333, 1.0, 0.4235], ["Ga", 0.1667, 0.1667, 0.4235], ["Ga", 0.3333, 0.5, 0.4235], ["Ga", 0.5, 0.8333, 0.4235], ["Ga", 0.5, 0.3333, 0.4235], ["Ga", 0.6667, 0.6667, 0.4235], ["Ga", 0.8333, 1.0, 0.4235], ["Ga", 0.6667, 0.1667, 0.4235], ["Ga", 0.8333, 0.5, 0.4235], ["Ga", 0.0, 0.8333, 0.4235], ["Ga", 1.0, 0.3333, 0.4235], ["N", 0.0, 0.5, 0.4102], ["N", 0.1667, 0.8333, 0.4102], ["N", 0.0, 0.0, 0.4102], ["N", 0.1667, 0.3333, 0.4102], ["N", 0.3333, 0.6667, 0.4102], ["N", 0.3333, 0.1667, 0.4102], ["N", 0.5, 0.5, 0.4102], ["N", 0.6667, 0.8333, 0.4102], ["N", 0.5, 0.0, 0.4102], ["N", 0.6667, 0.3333, 0.4102], ["N", 0.8333, 0.6667, 0.4102], ["N", 0.8333, 0.1667, 0.4102], ["Ga", 0.0, 0.5, 0.3693], ["Ga", 0.1667, 0.8333, 0.3693], ["Ga", 0.0, 0.0, 0.3693], ["Ga", 0.1667, 0.3333, 0.3693], ["Ga", 0.3333, 0.6667, 0.3693], ["Ga", 0.3333, 0.1667, 0.3693], ["Ga", 0.5, 0.5, 0.3693], ["Ga", 0.6667, 0.8333, 0.3693], ["Ga", 0.5, 0.0, 0.3693], ["Ga", 0.6667, 0.3333, 0.3693], ["Ga", 0.8333, 0.6667, 0.3693], ["Ga", 0.8333, 0.1667, 0.3693], ["N", 0.1667, 0.6667, 0.3559], ["N", 0.3333, 1.0, 0.3559], ["N", 0.1667, 0.1667, 0.3559], ["N", 0.3333, 0.5, 0.3559], ["N", 0.5, 0.8333, 0.3559], ["N", 0.5, 0.3333, 0.3559], ["N", 0.6667, 0.6667, 0.3559], ["N", 0.8333, 1.0, 0.3559], ["N", 0.6667, 0.1667, 0.3559], ["N", 0.8333, 0.5, 0.3559], ["N", 0.0, 0.8333, 0.3559], ["N", 1.0, 0.3333, 0.3559], ["H", 0.3333, 1.0, 0.3346], ["H", 0.1667, 0.1667, 0.3346], ["H", 0.3333, 0.5, 0.3346], ["H", 0.5, 0.8333, 0.3346], ["H", 0.6667, 0.6667, 0.3346], ["H", 0.6667, 0.1667, 0.3346], ["H", 0.8333, 0.5, 0.3346], ["H", 0.0, 0.8333, 0.3346], ["H", 1.0, 0.3333, 0.3346], ["Ga", 0.9976, 0.5008, 0.9966], ["Ga", 0.1709, 0.8338, 0.9985], ["Ga", 0.9987, 0.9981, 0.0005], ["Ga", 0.1655, 0.3314, 0.0025], ["Ga", 0.3306, 0.6655, 0.9983], ["Ga", 0.3359, 0.1661, 0.9987], ["Ga", 0.4948, 0.4937, 0.0025], ["Ga", 0.6653, 0.8351, 0.0028], ["Ga", 0.4996, 0.0011, 0.001], ["Ga", 0.6663, 0.3356, 0.9984], ["Ga", 0.8342, 0.6646, 0.9998], ["Ga", 0.8338, 0.1671, 0.0028], ["N", 0.1646, 0.6648, 0.0128], ["N", 0.3329, 0.0006, 0.014], ["N", 0.166, 0.1642, 0.013], ["N", 0.3311, 0.4993, 0.0139], ["N", 0.4973, 0.8319, 0.0138], ["N", 0.4985, 0.3312, 0.0143], ["N", 0.6639, 0.6645, 0.0129], ["N", 0.8344, 0.9992, 0.0145], ["N", 0.6675, 0.1687, 0.0131], ["N", 0.8341, 0.4995, 0.0129], ["N", 0.0017, 0.8336, 0.0129], ["N", 0.0008, 0.3359, 0.0137], ["Ga", 0.1659, 0.6662, 0.0533], ["Ga", 0.3326, 0.9998, 0.0542], ["Ga", 0.1672, 0.166, 0.0542], ["Ga", 0.3332, 0.5009, 0.0546], ["Ga", 0.4985, 0.8328, 0.0544], ["Ga", 0.4998, 0.3322, 0.0545], ["Ga", 0.6668, 0.6661, 0.0543], ["Ga", 0.8341, 0.0001, 0.0551], ["Ga", 0.6661, 0.1674, 0.0542], ["Ga", 0.834, 0.4996, 0.0536], ["Ga", 0.001, 0.8332, 0.0538], ["Ga", 0.0005, 0.3353, 0.0544], ["N", 0.0, 0.5, 0.0677], ["N", 0.1667, 0.8333, 0.0677], ["N", 0.0, 0.0, 0.0677], ["N", 0.1667, 0.3333, 0.0677], ["N", 0.3333, 0.6667, 0.0677], ["N", 0.3333, 0.1667, 0.0677], ["N", 0.5, 0.5, 0.0677], ["N", 0.6667, 0.8333, 0.0677], ["N", 0.5, 0.0, 0.0677], ["N", 0.6667, 0.3333, 0.0677], ["N", 0.8333, 0.6667, 0.0677], ["N", 0.8333, 0.1667, 0.0677], ["Ga", 0.0, 0.5, 0.1086], ["Ga", 0.1667, 0.8333, 0.1086], ["Ga", 0.0, 0.0, 0.1086], ["Ga", 0.1667, 0.3333, 0.1086], ["Ga", 0.3333, 0.6667, 0.1086], ["Ga", 0.3333, 0.1667, 0.1086], ["Ga", 0.5, 0.5, 0.1086], ["Ga", 0.6667, 0.8333, 0.1086], ["Ga", 0.5, 0.0, 0.1086], ["Ga", 0.6667, 0.3333, 0.1086], ["Ga", 0.8333, 0.6667, 0.1086], ["Ga", 0.8333, 0.1667, 0.1086], ["N", 0.1667, 0.6667, 0.1219], ["N", 0.3333, 1.0, 0.1219], ["N", 0.1667, 0.1667, 0.1219], ["N", 0.3333, 0.5, 0.1219], ["N", 0.5, 0.8333, 0.1219], ["N", 0.5, 0.3333, 0.1219], ["N", 0.6667, 0.6667, 0.1219], ["N", 0.8333, 1.0, 0.1219], ["N", 0.6667, 0.1667, 0.1219], ["N", 0.8333, 0.5, 0.1219], ["N", 0.0, 0.8333, 0.1219], ["N", 1.0, 0.3333, 0.1219], ["Ga", 0.1667, 0.6667, 0.1628], ["Ga", 0.3333, 1.0, 0.1628], ["Ga", 0.1667, 0.1667, 0.1628], ["Ga", 0.3333, 0.5, 0.1628], ["Ga", 0.5, 0.8333, 0.1628], ["Ga", 0.5, 0.3333, 0.1628], ["Ga", 0.6667, 0.6667, 0.1628], ["Ga", 0.8333, 1.0, 0.1628], ["Ga", 0.6667, 0.1667, 0.1628], ["Ga", 0.8333, 0.5, 0.1628], ["Ga", 0.0, 0.8333, 0.1628], ["Ga", 1.0, 0.3333, 0.1628], ["N", 0.0, 0.5, 0.1762], ["N", 0.1667, 0.8333, 0.1762], ["N", 0.0, 0.0, 0.1762], ["N", 0.1667, 0.3333, 0.1762], ["N", 0.3333, 0.6667, 0.1762], ["N", 0.3333, 0.1667, 0.1762], ["N", 0.5, 0.5, 0.1762], ["N", 0.6667, 0.8333, 0.1762], ["N", 0.5, 0.0, 0.1762], ["N", 0.6667, 0.3333, 0.1762], ["N", 0.8333, 0.6667, 0.1762], ["N", 0.8333, 0.1667, 0.1762], ["Ga", 0.0, 0.5, 0.2171], ["Ga", 0.1667, 0.8333, 0.2171], ["Ga", 0.0, 0.0, 0.2171], ["Ga", 0.1667, 0.3333, 0.2171], ["Ga", 0.3333, 0.6667, 0.2171], ["Ga", 0.3333, 0.1667, 0.2171], ["Ga", 0.5, 0.5, 0.2171], ["Ga", 0.6667, 0.8333, 0.2171], ["Ga", 0.5, 0.0, 0.2171], ["Ga", 0.6667, 0.3333, 0.2171], ["Ga", 0.8333, 0.6667, 0.2171], ["Ga", 0.8333, 0.1667, 0.2171], ["N", 0.1667, 0.6667, 0.2305], ["N", 0.3333, 1.0, 0.2305], ["N", 0.1667, 0.1667, 0.2305], ["N", 0.3333, 0.5, 0.2305], ["N", 0.5, 0.8333, 0.2305], ["N", 0.5, 0.3333, 0.2305], ["N", 0.6667, 0.6667, 0.2305], ["N", 0.8333, 1.0, 0.2305], ["N", 0.6667, 0.1667, 0.2305], ["N", 0.8333, 0.5, 0.2305], ["N", 0.0, 0.8333, 0.2305], ["N", 1.0, 0.3333, 0.2305], ["H", 0.3333, 1.0, 0.2518], ["H", 0.1667, 0.1667, 0.2518], ["H", 0.3333, 0.5, 0.2518], ["H", 0.5, 0.8333, 0.2518], ["H", 0.6667, 0.6667, 0.2518], ["H", 0.6667, 0.1667, 0.2518], ["H", 0.8333, 0.5, 0.2518], ["H", 0.0, 0.8333, 0.2518], ["H", 1.0, 0.3333, 0.2518], ["O", 0.6678, 0.6762, 0.678], ["Mg", 0.295, 0.986, 0.8259], ["O", 0.2958, 0.8991, 0.8642], ["N", 0.1572, 0.3114, 0.6246], ["Al", 0.1113, 0.6092, 0.7504], ["Al", 0.4485, 0.9522, 0.8856], ["Al", 0.0153, 0.483, 0.688], ["O", 0.2033, 0.5157, 0.7635], ["O", 0.5089, 0.8887, 0.6764], ["O", 0.8692, 0.1646, 0.9646], ["Mg", 0.7817, 0.209, 0.8041], ["Mg", 0.047, 0.7416, 0.7044], ["O", 0.0706, 0.8624, 0.8239], ["Al", 0.8004, 0.4685, 0.8597], ["O", 0.4555, 0.3409, 0.7829], ["Mg", 0.6, 0.2936, 0.7949], ["Mg", 0.5253, 0.7991, 0.745], ["Mg", 0.7822, 0.7649, 0.7517], ["Mg", 0.8775, 0.3032, 0.738], ["Mg", 0.5008, 0.8406, 0.9454], ["O", 0.8432, 0.4252, 0.6724], ["O", 0.472, 0.529, 0.8658], ["Mg", 0.6901, 0.9927, 0.6979], ["Mg", 0.5383, 0.5964, 0.7093], ["Mg", 0.327, 0.3169, 0.885], ["O", 0.8688, 0.0244, 0.6814], ["N", 0.0905, 0.3805, 0.6761], ["Mg", 0.0456, 0.9912, 0.7965], ["N", 0.3305, 0.6544, 0.9584], ["O", 0.3862, 0.3937, 0.7145], ["Mg", 0.8772, 0.0391, 0.7514], ["O", 0.8294, 0.6776, 0.6263], ["O", 0.1433, 0.2094, 0.8003], ["O", 0.8307, 0.6858, 0.962], ["O", 0.5236, 0.0004, 0.6241], ["Al", 0.6982, 0.3262, 0.6946], ["O", 0.3295, 0.1766, 0.6237], ["Mg", 0.2908, 0.1695, 0.766], ["N", 0.7389, 0.5949, 0.8667], ["O", 0.4855, 0.9897, 0.9629], ["O", 0.1402, 0.6624, 0.6751], ["Mg", 0.7731, 0.1937, 0.8951], ["Al", 0.095, 0.3266, 0.7763], ["Mg", 0.8878, 0.7143, 0.8346], ["Mg", 0.3141, 0.6302, 0.8966], ["N", 0.8581, 0.9086, 0.7811], ["Mg", 0.5262, 0.5634, 0.7875], ["Al", 0.5531, 0.1893, 0.8451], ["O", 0.3613, 0.4981, 0.8126], ["Mg", 0.8467, 0.5535, 0.7428], ["Al", 0.1232, 0.7993, 0.7921], ["O", 0.9079, 0.1413, 0.8545], ["N", 0.9945, 0.3382, 0.8054], ["Mg", 0.941, 0.4874, 0.8097], ["N", 0.016, 0.997, 0.6258], ["O", 0.1998, 0.1707, 0.6753], ["O", 0.8903, 0.7328, 0.7251], ["Al", 0.6008, 0.5368, 0.8928], ["Al", 0.7127, 0.0115, 0.8478], ["Al", 0.6606, 0.8454, 0.8959], ["O", 0.9687, 0.5911, 0.845], ["Al", 0.5045, 0.8453, 0.6407], ["Mg", 0.3168, 0.6416, 0.797], ["O", 0.123, 0.7891, 0.6236], ["N", 0.6608, 0.8323, 0.6283], ["O", 0.9948, 0.8209, 0.674], ["N", 0.7206, 0.3431, 0.8303], ["Al", 0.0195, 0.334, 0.6406], ["N", 0.3431, 0.1665, 0.9589], ["Mg", 0.4973, 0.9437, 0.794], ["Mg", 0.5862, 0.1552, 0.7402], ["Al", 0.9802, 0.4728, 0.9115], ["O", 0.4876, 0.103, 0.8111], ["N", 0.3342, 0.6833, 0.6289], ["O", 0.161, 0.1304, 0.9024], ["O", 0.1677, 0.3304, 0.9615], ["N", 0.1809, 0.8357, 0.9584], ["Mg", 0.3674, 0.2212, 0.697], ["Mg", 0.2713, 0.0509, 0.8828], ["O", 0.5096, 0.3795, 0.9111], ["O", 0.0181, 0.4986, 0.6251], ["O", 0.8277, 0.3988, 0.8916], ["N", 0.0131, 0.4904, 0.9568], ["Mg", 0.991, 0.1378, 0.8907], ["Mg", 0.2451, 0.453, 0.7235], ["Mg", 0.5167, 0.3898, 0.7421], ["Mg", 0.6571, 0.665, 0.951], ["Mg", 0.6452, 0.1733, 0.6435], ["O", 0.4042, 0.1579, 0.7339], ["Mg", 0.3344, 0.2941, 0.821], ["O", 0.6767, 0.8529, 0.9632], ["O", 0.7192, 0.8859, 0.7281], ["Al", 0.7005, 0.854, 0.801], ["O", 0.6855, 0.6805, 0.8139], ["Mg", 0.843, 0.8295, 0.6946], ["O", 0.4945, 0.959, 0.7511], ["O", 0.6717, 0.338, 0.6224], ["Mg", 0.171, 0.1593, 0.9424], ["N", 0.3848, 0.1981, 0.8531], ["O", 0.7194, 0.1846, 0.7084], ["N", 0.1987, 0.9753, 0.7767], ["N", 0.675, 0.8375, 0.8589], ["N", 0.6885, 0.0061, 0.8108], ["Al", 0.325, 0.4911, 0.947], ["O", 0.546, 0.2507, 0.6731], ["O", 0.4766, 0.4833, 0.962], ["Mg", 0.0471, 0.1917, 0.6946], ["N", 0.798, 0.0109, 0.9115], ["O", 0.3046, 0.4595, 0.9121], ["Al", 0.6365, 0.6662, 0.849], ["Mg", 0.3165, 0.4881, 0.6429], ["Al", 0.0006, 0.8349, 0.6389], ["O", 0.7288, 0.2662, 0.7685], ["O", 0.2118, 0.7698, 0.7287], ["O", 0.2759, 0.6236, 0.8563], ["O", 0.8462, 0.1905, 0.6283], ["Al", 0.829, 0.0031, 0.9476], ["O", 0.5199, 0.7514, 0.7847], ["Mg", 0.3125, 0.9496, 0.7474], ["O", 0.4835, 0.8268, 0.9042], ["N", 0.5055, 0.5071, 0.6292], ["O", 0.6766, 0.398, 0.7247], ["Al", 0.0043, 0.3233, 0.9502], ["O", 0.3821, 0.0196, 0.9121], ["O", 0.2837, 0.7997, 0.8019], ["Al", 0.3465, 0.0047, 0.9474], ["O", 0.6047, 0.5918, 0.7495], ["Mg", 0.5017, 0.3276, 0.6395], ["Al", 0.3193, 0.5032, 0.8472], ["Al", 0.1693, 0.6664, 0.9448], ["N", 0.9851, 0.503, 0.7238], ["O", 0.9878, 0.9975, 0.9594], ["O", 0.9801, 0.3056, 0.9139], ["Al", 0.0452, 0.2499, 0.8305], ["N", 0.0002, 0.6278, 0.7774], ["N", 0.6099, 0.0827, 0.8683], ["Mg", 0.332, 0.7598, 0.6975], ["Mg", 0.8457, 0.0068, 0.6413], ["Al", 0.1671, 0.6679, 0.6388], ["O", 0.3983, 0.653, 0.7171], ["Mg", 0.152, 0.6988, 0.8634], ["Al", 0.1739, 0.1597, 0.639], ["N", 0.136, 0.6403, 0.907], ["O", 0.1949, 0.325, 0.8535], ["Mg", 0.8366, 0.5022, 0.6371], ["N", 0.0322, 0.2386, 0.7413], ["Mg", 0.0008, 0.8259, 0.947], ["Al", 0.6552, 0.6706, 0.6419], ["O", 0.6298, 0.6852, 0.913], ["O", 0.6501, 0.3523, 0.9616], ["Al", 0.5008, 0.3301, 0.9459]]}, "definitions": "The barrier for holes is the channel's valence edge less the insulator's, and that for electrons is the insulator's conduction edge less the channel's. By our own rule, the glass's valence edge passes over one filled level for every 20 anions, which in oxides usually puts it 0.2 to 0.7 eV under the highest, and with nitrogen can put it further. Its conduction edge passes over up to as many empty levels that are spread over fewer than ten atoms.", "run_times": ["r²SCAN and HSE06 on the channel's crystal (4 atoms): 11 s on 16 vCPUs (Intel Xeon).", "melt, quench and vibrations of the glass with PET-MAD, 6 runs (133 atoms): 1,603 to 4,838 s each on 4 vCPUs (AMD EPYC, Intel Xeon).", "r²SCAN relaxation of the glass in the DFT code, 6 runs (133 atoms): 153 to 515 s each on 16 vCPUs (Intel Xeon).", "levels of the glass in the DFT code, once with HSE06 and twice with dielectric-dependent PBE0, 6 runs (133 atoms): 308 to 2,222 s each on 16 vCPUs (Intel Xeon).", "melt and quench of the insulator on the channel with PET-MAD, 10 runs (319 atoms): 1,259 to 1,819 s each on 16 vCPUs (AMD EPYC, Intel Xeon).", "r²SCAN relaxation of the stack in the DFT code, 10 runs (409 atoms): 436 to 784 s each on 16 vCPUs (Intel Xeon)."]}